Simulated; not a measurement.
{"formula": "Y2ScN3", "space_group": "Immm", "property": "electric field gradients and quadrupole couplings", "method": {"name": "r²SCAN", "program": "dft", "known_error": "In our tests on 74 crystals, 83 quadrupole couplings of various elements lay typically 10% from the measured ones, and within 25% four times in five, though small ones can be far off."}, "notes": ["The gradients are for atoms at rest. Vzz is the tensor's principal value of largest size. A coupling is the size of eQVzz/h, for the isotope's tabulated quadrupole moment Q (Stone, IAEA, INDC(NDS)-0833, 2021). A site's number counts its element's sites in the structure's order."], "caution": "Some of these results are doubtful; see the notes after them.", "values": {"sites": {"Y": {"Vzz_1e21_V_per_m2": -1.43, "asymmetry": 0.93}, "Sc": {"Vzz_1e21_V_per_m2": 2.05, "asymmetry": 0.4, "Vzz_axis": "along b (towards a neighbouring N)", "isotope": "45Sc", "quadrupole_coupling_size_MHz": 10.9, "highest_NQR_line_MHz": 2.3}, "N1": {"Vzz_1e21_V_per_m2": 2.01, "asymmetry": 0.37, "isotope": "14N", "quadrupole_coupling_size_MHz": 0.994, "highest_NQR_line_MHz": 0.838}, "N2": {"Vzz_1e21_V_per_m2": -0.79, "asymmetry": 0.59, "isotope": "14N", "quadrupole_coupling_size_MHz": 0.391, "highest_NQR_line_MHz": 0.351}}}, "structure": {"cell": {"a": 3.366, "b": 4.789, "c": 10.121}, "sites": [["Y", "4i", 0, 0, 0.3346], ["Sc", "2a", 0, 0, 0], ["N", "2d", 0.5, 0, 0.5], ["N", "4j", 0.5, 0, 0.1577]], "relaxed_in": "r²SCAN", "starting_structure": "a calculated one from the Alexandria database"}, "ground_state": {"method": "r²SCAN", "program": "dft", "energy_above_hull_meV_per_atom": 59, "magnetic_order": "none"}, "notes_on_the_results": {"notes": ["Where the asymmetry is near 1, Vzz's sign and axis say little.", "The remaining notes are on the crystal's structure and ground state.", "In r²SCAN, a gap as narrow as this crystal's is often half the real one, or less."]}, "run_times": {"this_property": ["r²SCAN single point with electric field gradients (6 atoms, 480 k-points): 4 s on 4 vCPUs (AMD EPYC)."]}}